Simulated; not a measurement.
{"formula": "La3Co4Sn4", "space_group": "C2/m", "property": "relaxed structure and formation energy", "method": {"name": "r²SCAN", "program": "dft", "known_error": "On magnetic metals in our tests, it missed measured formation enthalpies by 0.08 eV per atom and volumes by 2% on average. Its competing phases and elements may have used any of our builds. Put on one zero, their energies agreed within 0.13 meV per atom in nine of ten, but about one magnetic run in fifty ended in another state."}, "notes": ["The values with spin–orbit coupling rest on a further run, with no atom moved and the spins started along c. All the others leave it out.", "The hull is built from a list of measured and predicted phases of these elements, in the same method. Most of those were relaxed by a learned potential and then loosely by DFT, which in a few left the potential's cell as it was.", "In our tests the cohesive energies of 22 transition metals missed by 0.4 eV per atom on average, and a compound carries its elements' errors in proportion.", "The states at the Fermi level are averaged over about 0.1 eV.", "A label such as La1 counts that element's sites, in the structure's order.", "The formation energy is relative to double hcp La, ferromagnetic fcc Co (lower in r²SCAN than its usual form) and grey Sn.", "Our list of phases has no other structure of this formula, so none was compared.", "r²SCAN puts the magnetic metals Cr, Fe and Co too low in energy beside many of their compounds, so one that has been made can seem unstable, most of all where that element is among its competing phases. In our tests, the formation energies of CoSb, Co₂P, Zr₂Co, HfCo₂, FeGe, FeSi and Cr₃Si lay about 0.1 to 0.2 eV per atom above measured ones, but those of Pt's alloys with Cr or Fe (CrPt₃, FePt, FePt₃ and Fe₃Pt) lay about as far below. r²SCAN puts grey tin, the reference for Sn, about 0.1 eV per atom too far below white tin, the metal (against the real difference in Mehl et al., arXiv:2010.07168). So a metal's formation energy can be about 0.1 eV too high for each Sn atom, as our fit to measured intermetallics also finds, with a wide scatter. That changes its energy above the hull only where elemental Sn is a competing phase.", "r²SCAN can give a metal moments that are too large, or that the real one lacks, and can choose the wrong order."], "values": {"formation_energy_eV_per_atom": -0.362, "energy_above_hull_meV_per_atom": 186, "cohesive_energy_eV_per_atom": 4.34, "band_gap_eV": 0.0, "states_at_fermi_level_per_eV_per_atom": 0.51, "unenhanced_sommerfeld_coefficient_mJ_per_K2_per_mol_of_atoms": 1.2, "density_g_per_cm3": 7.15, "volume_Å3_per_atom": 23.79, "magnetic_order": "antiferromagnetic", "kind_of_order_is_decided_in_this_method": true, "net_moment_μB_per_formula_unit": 0.0, "formation_energy_with_spin_orbit_eV_per_atom": -0.364, "band_gap_with_spin_orbit_eV": 0.0, "states_at_fermi_level_with_spin_orbit_per_eV_per_atom": 0.51, "dimensions_of_bonding": 3, "is_polar": false, "nearest_neighbours_Å": {"Co–Sn": 2.51, "La–Co": 3.19}, "neighbours": {"La1": "4 Co at 3.35 Å and 8 Sn (4 at 3.48 and 4 at 3.55 Å)", "La2": "8 Co (6 at 3.19 to 3.36 and 2 at 3.84 Å) and 7 Sn at 3.33 to 3.62 Å", "Co1": "4 Sn (2 at 2.59, 1 at 2.61 and 1 at 2.67 Å), 2 Co at 3.05 Å and 4 La (1 at 3.19, 2 at 3.24 and 1 at 3.36 Å)", "Co2": "3 Sn (1 at 2.51, 1 at 2.55 and 1 at 2.59 Å) and 6 La (2 at 3.31, 2 at 3.35 and 2 at 3.84 Å)", "Sn1": "5 Co (3 at 2.59, 1 at 2.61 and 1 at 2.67 Å) and 4 La (2 at 3.33 and 2 at 3.43 Å) [1 more La at 3.62 Å]", "Sn2": "2 Co at 2.51 and 2.55 Å (131° apart), 1 Sn at 2.87 Å and 6 La (2 at 3.44, 2 at 3.48 and 2 at 3.55 Å)"}, "lowest_mixture_of_other_formulas": [{"formula": "La3Sn4", "space_group": "Cmcm", "share_of_atoms": 0.636, "formation_energy_eV_per_atom": -0.861, "structure_is_from": "the Materials Project"}, {"formula": "Co", "share_of_atoms": 0.364}], "energy_above_that_mixture_meV_per_atom": 186}, "structure": {"cell": {"a": 25.581, "b": 4.483, "c": 4.602, "beta": 97.31}, "sites": [["La", "2a", 0, 0, 0], ["La", "4i", 0.1581, 0, 0.6841], ["Co", "4i", 0.2499, 0, 0.2749], ["Co", "4i", 0.4022, 0, 0.9478], ["Sn", "4i", 0.3008, 0, 0.8035], ["Sn", "4i", 0.4435, 0, 0.4721]], "relaxed_in": "r²SCAN", "before_relaxation": {"source": "a guess, made by putting other elements into a structure that a learned potential had relaxed, and scaling its cell", "space_group": "Immm", "cell": {"a": 4.288, "b": 4.352, "c": 25.942}, "sites": [["La", "2a", 0, 0, 0], ["La", "4j", 0.5, 0, 0.3552], ["Co", "4i", 0, 0, 0.2498], ["Co", "4j", 0.5, 0, 0.0997], ["Sn", "4i", 0, 0, 0.4505], ["Sn", "4j", 0.5, 0, 0.1973]]}}, "notes_on_the_results": {"notes": ["DFT reaches this structure both by itself and after a learned potential has taken the relaxation's first steps. No distortion of lower symmetry was looked for, except any that an order of spins or orbitals brings, so the crystal may be unstable against one.", "The crystal's relaxation began in space group Immm with 11 atoms in the primitive cell, and didn't keep that symmetry."]}, "run_times": {"relaxation_and_ground_state": ["The learned potential PET-OMat, first guess at the structure, which DFT may not use (11 atoms): 13 s on 4 vCPUs (Intel Xeon).", "r²SCAN single point, 9 runs (11 atoms): from 16 s (128 k-points, light settings) to 48 s (128 k-points, spin-polarised, light settings) on 4 vCPUs, summing to 5.3 min.", "r²SCAN single point, 27 runs (spin-polarised): from 16 s (22 atoms, 64 k-points, light settings) to 2.3 min (22 atoms, 196 k-points) on 16 vCPUs, summing to 25 min.", "r²SCAN relaxation, 13 runs (spin-polarised): from 28 s (11 atoms, 80 k-points, 7 steps) to 2.6 min (22 atoms, 80 k-points, 6 steps) on 16 vCPUs (AMD EPYC), summing to 13 min.", "r²SCAN single point with band energies (22 atoms, 196 k-points, bands at 130 k-points, spin-polarised): 98 s on 16 vCPUs (AMD EPYC).", "r²SCAN single point with density of states (22 atoms, 49 k-points, 392-point k-mesh for the density of states, spin-polarised): 60 s on 16 vCPUs (AMD EPYC).", "r²SCAN+SOC single point with density of states (22 atoms, 49 k-points, 392-point k-mesh for the density of states): 5.0 min on 16 vCPUs (AMD EPYC).", "Together these used 13 vCPU-hours."]}}